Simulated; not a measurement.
{"step": "CH2NCHC* → CHNCHC* + H*", "face": "CoSi(100)", "about": "Part of a network of reactions for the thermal atomic layer deposition of CoSi on itself. The slab was cut from the crystal at rev-vdW-DF2's lattice (a = 4.419 Å), and is 7.5 Å thick, with its lowest 50% of atoms held and Co and Si outermost. In rev-vdW-DF2 it had the lowest surface energy, by only 1 to 3%, of 29 endings of 6 low-index faces that aren't polar, each in its smallest cell, at chemical potentials midway between those of the film's equilibria with its two neighbouring solids. In rev-vdW-DF2's tests of this slab with Cl, CO and an adatom, a finer k-mesh than the energies' moved an energy of adsorption by up to 0.008 eV (0.5%), a wider cell (where the site was the same) by 0.005 eV (0.3%), and more held layers by 0.01 eV (0.7%), where the percentages are of those energies' mean size. The clean slab has no moment in rev-vdW-DF2, but r²SCAN+rVV10 has a magnetic state that is 20 meV an atom lower, which isn't used.", "method": "Plane-wave PAW DFT in our DFT code. rev-vdW-DF2 made the structures and vibrations, from starts that learned potentials proposed, and r²SCAN+rVV10, optB88-vdW and RPBE are single points on those structures. optB88-vdW is close kin to rev-vdW-DF2, so their agreement shows little, and RPBE has no dispersion, so it binds large fragments too weakly. A star marks what is adsorbed. Each fragment is alone in its cell on a clean face, where a film that grows is crowded and rough. Energies are electronic, with no zero-point energy unless they say so. The slab is Co48Si48, with its lowest 48 atoms held, in a cell of 1.17 nm² by 22.5 Å, with a dipole correction. Its k-mesh is 2×2 shifted for structures and 3×3 for energies, which are extrapolated from a Gaussian smearing of 0.2 eV. Each energy had a search for lower electronic states. rev-vdW-DF2's also tested for a magnet, and the other methods have spin only where it found one. Wavenumbers are with the slab held still, so by the reduced mass the stretch of a bond to one of its atoms is too low, by up to about half where that atom is much the lighter. Reactants and products are each at their lowest found, and apart, from runs that aren't among those timed here. Atoms count as bonded within 1.22 times the sum of their covalent radii plus 0.1 Å, and hollows of different stacking aren't told apart.", "search": "The learned potential PET-MAD began 18 scans and 40 guesses with the bonds half made, and refined the lowest, which it also tried at 24 other places. Another learned potential climbed from 32 copies of the lowest tops. DFT tried 3 of the lowest paths, and a lower one may exist. Moves between sites and conformers are taken to be faster than the step. One calculator jumped between all these structures, which is the likely cause of any warning on its trajectory's energy.", "known_errors": ["Against 15 barriers of small molecules on Ru, Rh, Ir and NiAl, derived from measurements (three are those of functionals that match molecular beams, one of them RPBE), the mean absolute error was 0.41 eV (46% of the mean size) in rev-vdW-DF2, 0.50 (55%) in r²SCAN+rVV10, 0.35 (39%) in optB88-vdW and 0.16 (18%) in RPBE. On average rev-vdW-DF2 put the 7 from the gas 0.56 eV (77%) too low, the 5 splittings on the surface 0.29 eV (31%) too low and the 3 recombinations 0.28 eV (22%) too high. In rev-vdW-DF2, 29 differences between them of over 0.2 eV (0.87 on average) were 58% off, and 86% had the right sign. So rev-vdW-DF2 missed our pass mark (0.2 eV and 25%, with differences under 50% off and 85% right in sign). RPBE met it. Trends between faces are barely tested. No measured case had a halogen, a precursor or a large ligand, or was on Mo or a silicide.", "A random 162 steps were searched again on PET-MAD alone, about three times as hard and from another seed. In rev-vdW-DF2 its top was over 0.1 eV lower (about 14% of a typical barrier) in 24, and that much higher in 11. Only 10 of the lower ones were converged saddles that lead to the products, and those were at most 0.5 eV lower.", "As a test of the program alone, VASP made r²SCAN+rVV10 single points on the same structures for 1099 steps of smaller fragments without spin. Its barriers differed from our DFT code's by a mean 0.004 eV (0.6% of their mean size), and by at most 0.03."], "outcome": "The top is a saddle that was converged on DFT's forces, with a negative curvature along its mode. DFT relaxations from its two sides gave the structures before and after it. Those could stop at 0.05 eV/Å, so either may be a shelf and no true minimum.", "top_above_the_reactants_eV": {"rev-vdW-DF2": 0.76, "r²SCAN+rVV10": 0.79, "optB88-vdW": 0.8, "RPBE": 0.66, "range": "0.14 eV, 19% of their mean size (0.04 eV without RPBE)"}, "reaction_energy_eV": {"rev-vdW-DF2": 0.17, "r²SCAN+rVV10": 0.11, "optB88-vdW": 0.24, "RPBE": 0.3, "range": "0.19 eV, 93% of their mean size (0.13 eV without RPBE)", "signs": "agree"}, "rates": {"about": "By transition-state theory, at kT/h over the highest in free energy of the top and the two sides, with no tunnelling, diffusion or count of equivalent paths. Where two fragments meet, a constant is per site, and is to be multiplied by both coverages. The adsorbate's atoms vibrate harmonically on a rigid slab, with imaginary modes and those under 50 cm⁻¹ raised to that, which understates the entropy of what is loosely bound.", "°C": [200, 300, 400], "forward": {"rev-vdW-DF2_zero_point_change_to_the_top_eV": -0.16, "rev-vdW-DF2_prefactor_over_the_top_at_300_°C_per_s": "1.5e+13", "log10_rate_constant_per_s": {"rev-vdW-DF2": [6.7, 7.9, 8.8], "r²SCAN+rVV10": [6.3, 7.6, 8.5], "optB88-vdW": [6.3, 7.5, 8.4], "RPBE": [7.7, 8.7, 9.5], "range": [1.4, 1.2, 1.1], "range_without_RPBE": [0.4, 0.4, 0.4]}}, "backward": {"rev-vdW-DF2_zero_point_change_to_the_top_eV": -0.02, "rev-vdW-DF2_prefactor_over_the_top_at_300_°C_per_s": "2.1e+13", "log10_rate_constant_per_s": {"rev-vdW-DF2": [7.2, 8.3, 9.1], "r²SCAN+rVV10": [6.3, 7.6, 8.5], "optB88-vdW": [7.5, 8.6, 9.3], "RPBE": [9.6, 10.3, 10.8], "range": [3.3, 2.7, 2.3], "range_without_RPBE": [1.2, 1.0, 0.8]}}}, "in_rev-vdW-DF2": {"apart": {"CH2NCHC*": "C to 2 Co and 2 Si; N to 1 Co; C to 1 Si", "CHNCHC*": "C to 2 Co and 2 Si; N to 1 Co; C to 1 Co and 1 Si", "H*": "H to 1 Co and 1 Si"}, "along_the_path": {"before": {"eV_against_the_top_on_the_structures_mesh": -0.17, "parting_C5–H7_Å": 1.2, "bonded": "C to 2 Co and 2 Si; C to 1 Co and 1 Si; H to 1 Co"}, "top": {"eV_against_the_top_on_the_structures_mesh": 0.0, "parting_C5–H7_Å": 1.61, "bonded": "C to 2 Co and 2 Si; C to 1 Co and 1 Si; H to 1 Co"}, "after": {"eV_against_the_top_on_the_structures_mesh": -0.19, "parting_C5–H7_Å": 2.26, "bonded": "C to 2 Co and 2 Si; C to 1 Co and 1 Si; H to 1 Co and 1 Si"}}, "at_the_top": {"bonds_to_the_slab_Å": {"C1–Si(s)": [1.85, 1.9], "C1–Co(s)": [2.19, 2.26], "C5–Si(s)": [1.99], "C5–Co(s)": [2.02], "H7–Co(s)": [1.51]}, "own_bonds_Å": {"C1–C2": 1.47, "C2–H3": 1.1, "C2–N4": 1.3, "N4–C5": 1.39, "C5–H6": 1.1}, "bader_charge_e": -2.2, "bader_charges_e": {"C1": -1.54, "C2": 0.64, "H3": 0.04, "N4": -1.11, "C5": -0.23, "H6": 0.05, "H7": -0.06}, "work_function_eV": {"clean": 4.79, "with_it": 4.92}, "d_band_centre_of_the_bonded_atoms_when_clean_eV": -1.15, "largest_move_of_a_slab_atom_Å": 0.29, "wavenumbers_cm-1": "748i 145 198 312 331 346 442 515 579 628 772 863 954 1005 1103 1231 1352 1498 1886 2973 2976", "structure_Å": "C1 0.00 0.00 0.64; C2 -0.45 -0.29 2.01; H3 -0.10 0.41 2.78; N4 -1.30 -1.17 2.44; C5 -1.93 -2.15 1.68; H6 -2.49 -2.85 2.30; H7 -0.85 -3.32 1.43; Co(s) -1.55 -0.19 -0.89; Si(s) 0.57 -1.19 -0.73; Si(s) 0.02 1.75 0.06; Co(s) 2.12 0.46 -0.01; Si(s) -3.08 -1.61 0.14; Co(s) -0.96 -2.78 0.01"}}, "run_times": ["a search for a fragment's poses with the learned potential PET-MAD (103 atoms): 736 s on 16 vCPUs (AMD EPYC).", "a search for a step's saddles with the learned potential PET-MAD (103 atoms): 1,621 s on 16 vCPUs (AMD EPYC).", "rev-vdW-DF2 search for a saddle and its ends in our DFT code, with the learned potential PET-MAD choosing the steps, 2 runs (103 atoms): 407 to 689 s each on 16 vCPUs (AMD EPYC).", "rev-vdW-DF2 relaxation of a slab in our DFT code (96 atoms): 26 s on 16 vCPUs (AMD EPYC).", "rev-vdW-DF2 single point on a slab in our DFT code, with a search for lower electronic states, 3 runs (96 to 103 atoms): 20 to 834 s each on 16 vCPUs (AMD EPYC).", "r²SCAN+rVV10 single point on a slab in our DFT code, with a search for lower electronic states, 2 runs (96 to 103 atoms): 140 to 262 s each on 16 vCPUs (AMD EPYC).", "optB88-vdW single point on a slab in our DFT code, with a search for lower electronic states, 2 runs (96 to 103 atoms): 38 to 101 s each on 16 vCPUs (AMD EPYC).", "RPBE single point on a slab in our DFT code, with a search for lower electronic states, 2 runs (96 to 103 atoms): 33 to 54 s each on 16 vCPUs (AMD EPYC).", "searches for saddles and their ends with a learned potential, and not DFT (103 atoms): 16 s on one shared H100.", "rev-vdW-DF2 force constants of an adsorbate by finite differences in our DFT code, 2 runs (103 atoms): 414 to 523 s each on 16 vCPUs (AMD EPYC)."]}